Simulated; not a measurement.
{"formula": "PbCuAsS3", "space_group": "Pmn2_1", "property": "refractive index and optical absorption", "method": {"name": "r²SCAN by independent particles, moved to HSE06's gap, without excitons, local fields, phonons or spin–orbit coupling", "program": "dft", "known_error": "In our tests on 54 crystals with direct gaps over 1.2 eV, it missed the refractive index measured below the gap by 3% on average, while Abbe numbers were about a quarter too high, and absorption near the edge was often only half the measured."}, "notes": ["If p, d or f levels of Pb form a band edge, spin–orbit coupling mixes them, which can brighten a weak or forbidden transition, though not one that parity forbids, and can shrink the spread between polarisations.", "The onsets share the error of HSE06's gap. In our tests on 56 compounds of Tl, Pb or Bi, HSE06 without spin–orbit coupling missed the measured gap by 0.5 eV on average, and was usually too wide.", "Coordinates of k are in the reciprocal axes of the conventional cell.", "The remaining notes are on the crystal's structure and ground state.", "r²SCAN puts Cu's and Ag's filled d levels too high, so such a compound's gap is typically 0.6 to 1.1 eV too narrow, and can close.", "With spin–orbit coupling a gap in r²SCAN is usually too narrow, so it needn't be nearer the real one than the gap without."], "caution": "Some of these results are doubtful; see the notes after them.", "values": {"refractive_index_at_long_wavelengths": 2.81, "electronic_permittivity": 7.9, "refractive_index_at_589_nm": 3.18, "refractive_index_at_589_nm_by_polarisation": {"along a": 3.16, "along b": 3.24, "along c": 3.14}, "birefringence_at_long_wavelengths": 0.04, "birefringence_at_589_nm": 0.096, "abbe_number": null, "onset_of_direct_absorption_at_1_per_μm_eV": 2.21, "onset_above_band_gap_eV": 0.49, "onset_of_direct_absorption_at_10_per_μm_eV": 2.69, "direct_absorption_at_589_nm_per_μm": 0.52, "efficiency_of_an_ideal_solar_cell_0.5_μm_thick_by_direct_absorption_percent": 15.3}, "structure": {"cell": {"a": 7.611, "b": 8.148, "c": 8.961}, "sites": [["Pb", "2a", 0, 0.0483, 0], ["Pb", "2a", 0, 0.4189, 0.3081], ["Cu", "4b", 0.239, 0.226, 0.7304], ["As", "2a", 0, -0.0002, 0.4668], ["As", "2a", 0, 0.5671, 0.8815], ["S", "2a", 0, 0.2472, 0.5828], ["S", "2a", 0, 0.7177, 0.0999], ["S", "4b", 0.2249, 0.0467, 0.304], ["S", "4b", 0.2279, 0.3953, 0.9372]], "relaxed_in": "r²SCAN", "starting_structure": "a measured one from the Crystallography Open Database"}, "ground_state": {"method": "r²SCAN", "program": "dft", "energy_above_hull_meV_per_atom": 7, "magnetic_order": "none"}, "notes_on_the_results": {"notes": ["Every transition is moved up by 0.67 eV, which makes the least direct gap 1.73 eV, as in HSE06. That is also its band gap, to within 0.02 eV.", "The transition across r²SCAN's least direct gap, at a point near k = (0, 0.1, 0), is forbidden or nearly so: its Kane energy 2|p|²/m is under 0.01 eV. The first transition at that point whose mean Kane energy is 1 eV or more lies 1.58 eV higher.", "Direct absorption that is under 1 per μm, but can still matter in a thick piece, begins at the least direct gap of 1.73 eV.", "Some polarisation reaches 1 per μm at 2.16 eV, and at 2.27 eV all of them do, a spread of 0.11 eV. By axis, it is first reached at 2.16 eV along a, 2.17 eV along b and 2.27 eV along c.", "Up to 9 eV, the mean ε₂, smoothed by 0.1 eV, has a peak of 11 at 4.7 eV.", "Light of 589 nm lies above the direct gap, so the index there is the real part of a complex one, which we haven't tested and which can change fast with the wavelength. The mean index rises by 0.4254 from 656 to 486 nm, for an Abbe number of 5.1, which doesn't count, since the crystal absorbs at or near those wavelengths.", "Sunlight (AM1.5G) offers 21.9 mA/cm² above the band gap of 1.72 eV, of which a film 500 nm thick on a mirror, with no reflection at its front, absorbs 11.9. With only the radiative loss of a perfect absorber with that gap, a film's efficiency would be 15.3%.", "Spin–orbit coupling, which is left out, narrows the least direct gap by 0.44 eV, and may move the onsets by as much. The absorption at 589 nm could then be much stronger. A solar cell's efficiency could be far from this one.", "The remaining notes are on the crystal's structure and ground state.", "The ground state's band edges weren't searched for again with spin–orbit coupling, so its gap with that may be too wide."]}, "run_times": {"this_property": ["HSE06 single point with band energies (24 atoms, 36 k-points, bands at 11 k-points): 75 s on 32 vCPUs (AMD EPYC).", "r²SCAN single point with independent-particle optics (24 atoms, 36 k-points, 18-point k-mesh for the optics, 235 bands, k·p interpolation between the k-points): 2.5 min on 4 vCPUs (AMD EPYC).", "r²SCAN single point with independent-particle optics (24 atoms, 36 k-points, 1 k-point for the optics, 35 empty bands): 81 s on 4 vCPUs (AMD EPYC).", "Together these used 55 vCPU-minutes."]}}